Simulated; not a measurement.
{"formula": "BaZnAm2O5", "space_group": "I4/mcm", "property": "magnetic ordering temperature, exchange couplings and magnons", "method": {"name": "r²SCAN linear response, with a classical Monte Carlo", "program": "The DFT code and UppASD 6.0.2", "known_error": "Our tests had too few crystals with such spins to give its error."}, "notes": ["The spins are turned slightly, with all the electrons free to relax, and the energy is mapped on E = −Σ J e·e over pairs of unit vectors, so a positive J favours parallel spins.", "The response is on a k-mesh of 75 points, with 372 empty bands and a smearing of 0.05 eV.", "The Curie–Weiss temperature is much rougher than an ordering temperature, and can have the wrong sign where couplings compete.", "With the same couplings, quantum spins S would have mean-field and Curie–Weiss temperatures (S + 1)/S times as large as these classical ones.", "The remaining notes are on the crystal's structure and ground state.", "Nearly all the compounds of Am from which the hull is built are copies of like elements' compounds, so a missing competing phase is likelier than usual.", "A partly filled 5f shell has several states in r²SCAN, and a calculation can end in one that is up to 0.1 eV per atom above the lowest, with another gap and another ranking of the magnetic orders. In our tests against measurement, r²SCAN bound trivalent americium too weakly, by about 0.8 eV for each Am atom, and tetravalent by 0.4. So it can make americium divalent where it really isn't.", "The ground state's moments on americium are the spins alone, without the orbital moments that spin–orbit coupling brings. In trivalent americium, the usual kind, the orbital moment cancels the spin, so americium may really have no moment.", "r²SCAN puts the filled 5f levels of americium too high and the empty ones too low, so the real gap may be much wider than r²SCAN's, as it was by 1.5 to 2 eV in our tests of three dioxides.", "With spin–orbit coupling a gap in r²SCAN is usually too narrow, so it needn't be nearer the real one than the gap without.", "r²SCAN can choose the wrong magnetic order, or give one to a crystal that really has none."], "caution": "Some of these results are doubtful; see the notes after them.", "structure": {"cell": {"a": 6.703, "c": 11.627}, "sites": [["Ba", "4a", 0, 0, 0.25], ["Zn", "4b", 0, 0.5, 0.25], ["Am", "8h", 0.1757, 0.6757, 0], ["O", "4c", 0, 0, 0], ["O", "16l", 0.1471, 0.6471, 0.3675]], "relaxed_in": "r²SCAN", "starting_structure": "a guess, made by putting other elements into another crystal's structure, with its cell estimated from like compounds, by learned potentials and a fit to DFT's volumes"}, "values": {"curie_temperature_K": null}, "ground_state": {"method": "r²SCAN", "program": "dft", "energy_above_hull_meV_per_atom": 31, "magnetic_order": "ferromagnetic"}, "notes_on_the_results": {"notes": ["Because of the f moments of Am, none of the figures below is given as a value.", "In this calculation it is an insulator, with a gap of 0.12 eV. That is judged on a k-mesh, between whose points so narrow a gap may close. Its spins are Am 6.00 μB, with what they induce around them. Spin–orbit coupling is left out, and the functional describes the f moments of Am badly, so what follows may be far from the truth.", "The chief couplings in meV, each with the first atom's number of such neighbours: Am–Am +4.8 (1 at 3.33 Å), +8.6 (4 at 3.50 Å), +2.3 (1 at 4.94 Å), −0.1 (1 at 4.94 Å), +0.19 (2 at 7.26 Å), 0.00 (2 at 7.26 Å).", "All of one atom's couplings add up to: Am +44.0 meV. The model fades them out between 7 and 14 Å, and each sum is of the faded ones, though the chief couplings are given whole. Pairs that the crystal's symmetry relates have different couplings in this order, which no Heisenberg model on a rigid lattice would give. One cause may be that the order strains the cell, so that the pairs' lengths differ from those listed by up to 0.11 Å. The couplings are therefore averaged for all but the magnons, and then add up to: Am +44.0 meV.", "In the model this order is stable against every small turn, so no spiral, canting or other order lies lower.", "In a classical Monte Carlo (UppASD) it orders at 89 K, against 170 K in mean field. In one direction its order has next to no stiffness, since its layers or chains are hardly coupled or since couplings cancel, and a lone layer or chain of such spins never quite orders. So the Monte Carlo's figure is only an estimate: the temperature at which the order spreads across the finite sample that was simulated, or across one of its layers. Whether and where the real crystal orders would depend on its anisotropy and on quantum fluctuations, which are left out. The Curie–Weiss temperature is +170 K for these classical spins.", "Magnons, by UppASD's linear spin-wave theory without anisotropy: their band is 24 meV wide, and the stiffness D of ħω = Dq² is 18 meV Å², the geometric mean of three principal values that run from 2.0 to 55. That is an exchange stiffness A of 0.66 pJ/m.", "The remaining notes are on the crystal's structure and ground state.", "Another structure of this formula, one built by analogy with a form of BaSm₂ZnO₅, in space group Pnma, lies 13 meV per atom below the crystal.", "The gap depends on the magnetic order: on the k-points of the final runs in r²SCAN, an order with opposed spins at +10.2 meV per Am has a gap about 0.3 eV wider than the given order's.", "A distortion to a lower symmetry shifts atoms by up to 0.06 Å, which is averaged out in the structure that is given."]}, "run_times": {"this_property": ["r²SCAN single point (36 atoms, 36 k-points, spin-polarised, light settings): 39 s on 16 vCPUs (Intel Xeon).", "r²SCAN single point with exchange couplings (36 atoms, 75 k-points, spin-polarised): 50 min on 16 vCPUs (Intel Xeon).", "UppASD, classical Heisenberg Monte Carlo temperature scan with the model's ground state and spin waves (8 spins and 692 couplings per cell, supercells of some thousands of spins): 67 s on 16 vCPUs (AMD EPYC).", "Together these used 14 vCPU-hours."]}}